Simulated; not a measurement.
{"formula": "SrY3Ir", "space_group": "P2_1/m", "property": "plasma frequency and Fermi velocity", "method": {"name": "r²SCAN", "program": "The DFT code and BoltzTraP2 26.3.1", "known_error": "In our tests on 28 metals, its plasma frequencies missed the measured ones by 13% in the median and were mostly too high, most of all in the magnets Fe and FeSn, at 1.7 and 2.6 times the measured."}, "notes": ["BoltzTraP2 interpolated the bands from 1314 irreducible k-points. The sums over the Fermi surface are at 300 K, without spin–orbit coupling. The plasma frequency is Drude's, unscreened. All electrons are taken to have one mean free path λ, which isn't calculated. Correlations that make electrons heavier are left out.", "These are the figures of the magnetic order that is given, and can change much with that order."], "caution": "The crystal's structure or ground state is in some doubt; see the notes after the results.", "values": {"plasma_frequency_eV": 2.05, "rms_fermi_velocity_1e5_m_per_s": 2.49, "resistivity_times_mean_free_path_1e-16_ohm_m2": 31.5, "lowest_plasma_frequency_eV": 1.49, "highest_plasma_frequency_eV": 2.48, "resistivity_times_mean_free_path_along_best_axis_1e-16_ohm_m2": 21.9, "resistivity_times_mean_free_path_along_worst_axis_1e-16_ohm_m2": 52.0, "spin_polarisation_of_current_percent": -15}, "structure": {"cell": {"a": 9.276, "b": 3.795, "c": 9.431, "beta": 104.27}, "sites": [["Sr", "2e", 0.1948, 0.25, 0.025], ["Y", "2e", 0.5913, 0.25, 0.2149], ["Y", "2e", 0.664, 0.25, 0.5908], ["Y", "2e", 0.977, 0.25, 0.345], ["Ir", "2e", 0.2345, 0.25, 0.5895]], "relaxed_in": "r²SCAN", "starting_structure": "a calculated one from the Open Quantum Materials Database"}, "ground_state": {"method": "r²SCAN", "program": "dft", "energy_above_hull_meV_per_atom": 86, "magnetic_order": "ferrimagnetic", "kind_of_order_is_decided_in_this_method": false}, "notes_on_the_results": {"notes": ["The plasma frequency is 2.48 eV along b, 2.05 at 4° from [10−1] and 1.49 at 3° from [101], with a root mean square of 2.05.", "The resistivity times λ is 21.9 × 10⁻¹⁶ Ω m² along b, 33.0 at 2° from [10−1] and 52.0 along [101], with a harmonic mean of 31.5.", "The mean plasma frequency is 1.34 eV for the majority spin and 1.55 eV for the minority spin, which add in squares. In these sums the two spins have 0.43 and 0.40 states per eV and atom, with root-mean-square velocities of 2.26 and 2.70 × 10⁵ m/s. With one relaxation time, the current's spin polarisation is 15%, in favour of the minority spin.", "The remaining notes are on the crystal's structure and ground state.", "The magnetic order is undecided, since a rougher run with opposed spins, which are slight within the atomic spheres, ended near or below parallel spins and wasn't followed up. DFT often gives a metal weak moments that the real one lacks, so this one's may not be real."]}, "run_times": {"this_property": ["r²SCAN single point with band energies, 8 runs (10 atoms, 294 k-points, spin-polarised): from 44 s (bands at 72 k-points) to 90 s (bands at 657 k-points) on 16 vCPUs (AMD EPYC), summing to 8.8 min.", "BoltzTraP2, band interpolation and Boltzmann transport, 4 runs (10 atoms): from 3 s (16 bands, 72 irreducible k-points) to 11 s (19 bands, 1,314 irreducible k-points) on 4 vCPUs (Intel Xeon), summing to 21 s.", "Together these used 2.4 vCPU-hours."]}}